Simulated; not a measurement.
{"material": "amorphous Ti₀.₆Be₀.₄O₁.₃₇N₀.₁₅ on GaN", "family": "amorphous insulators on GaN and silicon carbide", "design": {"channel": "GaN", "host": "Ti", "guest": "Be", "share": 0.4, "nitrogen": 0.1}, "what": "one periodic stack of amorphous Ti₀.₆Be₀.₄O₁.₃₇N₀.₁₅ and GaN(0001), with two interfaces", "formula": "Be20Ga120Ti30H18N128O77", "method": "Quenched from the melt with the learned potential PET-MAD, and partly relaxed in r²SCAN with the channel's inner planes held. The barriers use this stack's line-up, HSE06 edges for the channel, and dielectric-dependent PBE0 edges for the vibrating glass. The channel is two mirrored halves, whose backs are capped with hydrogen and face each other across a gap.", "check_against_measurements": {"summary": "Barriers for holes were compared with 18 photoemission values from three groups, mostly of simple oxides on GaN. A change of insulator within one group's values was 0.63 eV off, against 1.03 eV for predicting no change, but among the metal oxides alone it was hardly better than predicting no change. Barriers for electrons failed the same check (1.6 eV off, no better than no change), and oxynitrides, the interface's own dipole and the other properties are unchecked.", "properties": {"barrier for holes": {"bar": "missed, with an error in a change of 0.63 eV, where 0.5 was allowed and predicting no change gives 1.03", "least_change_taken_as_resolved": "0.65 eV"}}, "failed": {"barrier for electrons": "an error in a change of 1.63 eV, against a bar of 0.50 and 1.60 for predicting no change"}}, "known_limit": "Against 12 measured cases on GaN and SiC, ten of this method's conduction edges were within about 0.8 eV, as often high as low. MgO's was about 3 eV too low, and that of an oxide of Al and Ti 1.5 eV too high. So a change in the barrier for electrons between insulators was no better than predicting none.", "caveats": ["By our own rule, a cell is partly crystallised if its cations' strongest Bragg peak is over half a perfect crystal's. Glassy ones have 0.15 to 0.4 of it, and some lie between.", "The hybrid's gaps of these glasses can miss those of real films by about 2 eV either way. Silica's is 9.9 eV against a measured 8.9 (Afanas'ev and Stesmans, 2000), and MgO's barriers on GaN are 2.3 eV for holes and 0.1 for electrons, against a measured 1.2 and 2.8 (Supardan and colleagues, 2019)."], "against_photoemission": "This very pair wasn't compared. In the check's TiO₂ on GaN, the insulator's conduction edge over the channel's valence edge is 0.53 eV above one group's measured value, and the barrier for holes is 0.34 eV above one group's measured value. Nitrogen moves the valence edge, and this design may miss by another amount.", "quench_ps": 13.8, "partly_crystallised": false, "strongest_bragg_peak_of_the_cations": 0.171, "barriers_ev": {"electrons": 0.139, "holes": 1.055}, "r2scan_gap_at_one_k_point_ev": 2.138, "largest_force_left_ev_angstrom": 0.085, "structure_from_learned_potential": {"lattice_angstrom": [[9.567, 5.524, 0.0], [-9.567, 5.524, 0.0], [0.0, 0.0, 45.036]], "sites_fractional": [["Ga", 0.9962, 0.4994, 0.6246], ["Ga", 0.172, 0.831, 0.6228], ["Ga", 0.9974, 0.9992, 0.6229], ["Ga", 0.1692, 0.3293, 0.6265], ["Ga", 0.3261, 0.6567, 0.625], ["Ga", 0.3263, 0.1573, 0.6217], ["Ga", 0.5034, 0.4955, 0.6227], ["Ga", 0.6649, 0.8255, 0.6215], ["Ga", 0.4969, 0.9989, 0.6225], ["Ga", 0.6664, 0.3275, 0.6243], ["Ga", 0.8333, 0.6632, 0.6171], ["Ga", 0.8377, 0.1683, 0.6228], ["N", 0.1625, 0.6605, 0.609], ["N", 0.3322, 0.9959, 0.6067], ["N", 0.1622, 0.1648, 0.6084], ["N", 0.3343, 0.4951, 0.6102], ["N", 0.4948, 0.827, 0.611], ["N", 0.4981, 0.3253, 0.6096], ["N", 0.6643, 0.6612, 0.6061], ["N", 0.8296, 0.9978, 0.6084], ["N", 0.6682, 0.1616, 0.6086], ["N", 0.8307, 0.4926, 0.6077], ["N", 0.0046, 0.8351, 0.6093], ["N", 0.0059, 0.337, 0.6102], ["Ga", 0.1659, 0.6655, 0.5657], ["Ga", 0.3333, 0.9996, 0.5646], ["Ga", 0.166, 0.1672, 0.5655], ["Ga", 0.333, 0.499, 0.5663], ["Ga", 0.4986, 0.8323, 0.5662], ["Ga", 0.5002, 0.3322, 0.5658], ["Ga", 0.6653, 0.6658, 0.5639], ["Ga", 0.8329, 0.0002, 0.5653], ["Ga", 0.6671, 0.166, 0.5655], ["Ga", 0.8332, 0.4974, 0.5648], ["Ga", 0.0023, 0.8353, 0.5652], ["Ga", 0.0017, 0.3345, 0.5663], ["N", 0.0, 0.5, 0.5511], ["N", 0.1667, 0.8333, 0.5511], ["N", 0.0, 0.0, 0.5511], ["N", 0.1667, 0.3333, 0.5511], ["N", 0.3333, 0.6667, 0.5511], ["N", 0.3333, 0.1667, 0.5511], ["N", 0.5, 0.5, 0.5511], ["N", 0.6667, 0.8333, 0.5511], ["N", 0.5, 0.0, 0.5511], ["N", 0.6667, 0.3333, 0.5511], ["N", 0.8333, 0.6667, 0.5511], ["N", 0.8333, 0.1667, 0.5511], ["Ga", 0.0, 0.5, 0.5077], ["Ga", 0.1667, 0.8333, 0.5077], ["Ga", 0.0, 0.0, 0.5077], ["Ga", 0.1667, 0.3333, 0.5077], ["Ga", 0.3333, 0.6667, 0.5077], ["Ga", 0.3333, 0.1667, 0.5077], ["Ga", 0.5, 0.5, 0.5077], ["Ga", 0.6667, 0.8333, 0.5077], ["Ga", 0.5, 0.0, 0.5077], ["Ga", 0.6667, 0.3333, 0.5077], ["Ga", 0.8333, 0.6667, 0.5077], ["Ga", 0.8333, 0.1667, 0.5077], ["N", 0.1667, 0.6667, 0.4934], ["N", 0.3333, 1.0, 0.4934], ["N", 0.1667, 0.1667, 0.4934], ["N", 0.3333, 0.5, 0.4934], ["N", 0.5, 0.8333, 0.4934], ["N", 0.5, 0.3333, 0.4934], ["N", 0.6667, 0.6667, 0.4934], ["N", 0.8333, 1.0, 0.4934], ["N", 0.6667, 0.1667, 0.4934], ["N", 0.8333, 0.5, 0.4934], ["N", 0.0, 0.8333, 0.4934], ["N", 1.0, 0.3333, 0.4934], ["Ga", 0.1667, 0.6667, 0.45], ["Ga", 0.3333, 1.0, 0.45], ["Ga", 0.1667, 0.1667, 0.45], ["Ga", 0.3333, 0.5, 0.45], ["Ga", 0.5, 0.8333, 0.45], ["Ga", 0.5, 0.3333, 0.45], ["Ga", 0.6667, 0.6667, 0.45], ["Ga", 0.8333, 1.0, 0.45], ["Ga", 0.6667, 0.1667, 0.45], ["Ga", 0.8333, 0.5, 0.45], ["Ga", 0.0, 0.8333, 0.45], ["Ga", 1.0, 0.3333, 0.45], ["N", 0.0, 0.5, 0.4358], ["N", 0.1667, 0.8333, 0.4358], ["N", 0.0, 0.0, 0.4358], ["N", 0.1667, 0.3333, 0.4358], ["N", 0.3333, 0.6667, 0.4358], ["N", 0.3333, 0.1667, 0.4358], ["N", 0.5, 0.5, 0.4358], ["N", 0.6667, 0.8333, 0.4358], ["N", 0.5, 0.0, 0.4358], ["N", 0.6667, 0.3333, 0.4358], ["N", 0.8333, 0.6667, 0.4358], ["N", 0.8333, 0.1667, 0.4358], ["Ga", 0.0, 0.5, 0.3923], ["Ga", 0.1667, 0.8333, 0.3923], ["Ga", 0.0, 0.0, 0.3923], ["Ga", 0.1667, 0.3333, 0.3923], ["Ga", 0.3333, 0.6667, 0.3923], ["Ga", 0.3333, 0.1667, 0.3923], ["Ga", 0.5, 0.5, 0.3923], ["Ga", 0.6667, 0.8333, 0.3923], ["Ga", 0.5, 0.0, 0.3923], ["Ga", 0.6667, 0.3333, 0.3923], ["Ga", 0.8333, 0.6667, 0.3923], ["Ga", 0.8333, 0.1667, 0.3923], ["N", 0.1667, 0.6667, 0.3781], ["N", 0.3333, 1.0, 0.3781], ["N", 0.1667, 0.1667, 0.3781], ["N", 0.3333, 0.5, 0.3781], ["N", 0.5, 0.8333, 0.3781], ["N", 0.5, 0.3333, 0.3781], ["N", 0.6667, 0.6667, 0.3781], ["N", 0.8333, 1.0, 0.3781], ["N", 0.6667, 0.1667, 0.3781], ["N", 0.8333, 0.5, 0.3781], ["N", 0.0, 0.8333, 0.3781], ["N", 1.0, 0.3333, 0.3781], ["H", 0.3333, 1.0, 0.3555], ["H", 0.1667, 0.1667, 0.3555], ["H", 0.3333, 0.5, 0.3555], ["H", 0.5, 0.8333, 0.3555], ["H", 0.6667, 0.6667, 0.3555], ["H", 0.6667, 0.1667, 0.3555], ["H", 0.8333, 0.5, 0.3555], ["H", 0.0, 0.8333, 0.3555], ["H", 1.0, 0.3333, 0.3555], ["Ga", 0.9919, 0.502, 0.9975], ["Ga", 0.1663, 0.8368, 0.9984], ["Ga", 0.9979, 0.0016, 0.998], ["Ga", 0.1616, 0.3362, 0.0011], ["Ga", 0.3303, 0.6676, 0.0024], ["Ga", 0.3319, 0.1706, 0.0012], ["Ga", 0.4952, 0.5029, 0.002], ["Ga", 0.6667, 0.8396, 0.0006], ["Ga", 0.498, 0.0023, 0.0006], ["Ga", 0.6618, 0.3384, 0.0014], ["Ga", 0.8343, 0.6726, 0.0004], ["Ga", 0.8325, 0.1719, 0.0013], ["N", 0.1603, 0.6669, 0.0135], ["N", 0.3318, 0.0026, 0.014], ["N", 0.1633, 0.1691, 0.0135], ["N", 0.3284, 0.5008, 0.0158], ["N", 0.4984, 0.8355, 0.0149], ["N", 0.4967, 0.3373, 0.0158], ["N", 0.665, 0.6709, 0.0137], ["N", 0.8337, 0.0054, 0.0149], ["N", 0.6639, 0.1716, 0.0142], ["N", 0.8297, 0.5032, 0.0148], ["N", 0.0023, 0.8374, 0.0139], ["N", 0.9964, 0.3385, 0.0146], ["Ga", 0.1646, 0.6663, 0.057], ["Ga", 0.3329, 0.9998, 0.0574], ["Ga", 0.1656, 0.1665, 0.0572], ["Ga", 0.3325, 0.4998, 0.0585], ["Ga", 0.5003, 0.8338, 0.058], ["Ga", 0.4998, 0.3337, 0.0584], ["Ga", 0.667, 0.6674, 0.0575], ["Ga", 0.8342, 0.0009, 0.0576], ["Ga", 0.6665, 0.1674, 0.0577], ["Ga", 0.8336, 0.5005, 0.0576], ["Ga", 0.001, 0.8342, 0.0571], ["Ga", 0.9995, 0.3346, 0.0576], ["N", 0.0, 0.5, 0.0719], ["N", 0.1667, 0.8333, 0.0719], ["N", 0.0, 0.0, 0.0719], ["N", 0.1667, 0.3333, 0.0719], ["N", 0.3333, 0.6667, 0.0719], ["N", 0.3333, 0.1667, 0.0719], ["N", 0.5, 0.5, 0.0719], ["N", 0.6667, 0.8333, 0.0719], ["N", 0.5, 0.0, 0.0719], ["N", 0.6667, 0.3333, 0.0719], ["N", 0.8333, 0.6667, 0.0719], ["N", 0.8333, 0.1667, 0.0719], ["Ga", 0.0, 0.5, 0.1153], ["Ga", 0.1667, 0.8333, 0.1153], ["Ga", 0.0, 0.0, 0.1153], ["Ga", 0.1667, 0.3333, 0.1153], ["Ga", 0.3333, 0.6667, 0.1153], ["Ga", 0.3333, 0.1667, 0.1153], ["Ga", 0.5, 0.5, 0.1153], ["Ga", 0.6667, 0.8333, 0.1153], ["Ga", 0.5, 0.0, 0.1153], ["Ga", 0.6667, 0.3333, 0.1153], ["Ga", 0.8333, 0.6667, 0.1153], ["Ga", 0.8333, 0.1667, 0.1153], ["N", 0.1667, 0.6667, 0.1296], ["N", 0.3333, 1.0, 0.1296], ["N", 0.1667, 0.1667, 0.1296], ["N", 0.3333, 0.5, 0.1296], ["N", 0.5, 0.8333, 0.1296], ["N", 0.5, 0.3333, 0.1296], ["N", 0.6667, 0.6667, 0.1296], ["N", 0.8333, 1.0, 0.1296], ["N", 0.6667, 0.1667, 0.1296], ["N", 0.8333, 0.5, 0.1296], ["N", 0.0, 0.8333, 0.1296], ["N", 1.0, 0.3333, 0.1296], ["Ga", 0.1667, 0.6667, 0.173], ["Ga", 0.3333, 1.0, 0.173], ["Ga", 0.1667, 0.1667, 0.173], ["Ga", 0.3333, 0.5, 0.173], ["Ga", 0.5, 0.8333, 0.173], ["Ga", 0.5, 0.3333, 0.173], ["Ga", 0.6667, 0.6667, 0.173], ["Ga", 0.8333, 1.0, 0.173], ["Ga", 0.6667, 0.1667, 0.173], ["Ga", 0.8333, 0.5, 0.173], ["Ga", 0.0, 0.8333, 0.173], ["Ga", 1.0, 0.3333, 0.173], ["N", 0.0, 0.5, 0.1872], ["N", 0.1667, 0.8333, 0.1872], ["N", 0.0, 0.0, 0.1872], ["N", 0.1667, 0.3333, 0.1872], ["N", 0.3333, 0.6667, 0.1872], ["N", 0.3333, 0.1667, 0.1872], ["N", 0.5, 0.5, 0.1872], ["N", 0.6667, 0.8333, 0.1872], ["N", 0.5, 0.0, 0.1872], ["N", 0.6667, 0.3333, 0.1872], ["N", 0.8333, 0.6667, 0.1872], ["N", 0.8333, 0.1667, 0.1872], ["Ga", 0.0, 0.5, 0.2307], ["Ga", 0.1667, 0.8333, 0.2307], ["Ga", 0.0, 0.0, 0.2307], ["Ga", 0.1667, 0.3333, 0.2307], ["Ga", 0.3333, 0.6667, 0.2307], ["Ga", 0.3333, 0.1667, 0.2307], ["Ga", 0.5, 0.5, 0.2307], ["Ga", 0.6667, 0.8333, 0.2307], ["Ga", 0.5, 0.0, 0.2307], ["Ga", 0.6667, 0.3333, 0.2307], ["Ga", 0.8333, 0.6667, 0.2307], ["Ga", 0.8333, 0.1667, 0.2307], ["N", 0.1667, 0.6667, 0.2449], ["N", 0.3333, 1.0, 0.2449], ["N", 0.1667, 0.1667, 0.2449], ["N", 0.3333, 0.5, 0.2449], ["N", 0.5, 0.8333, 0.2449], ["N", 0.5, 0.3333, 0.2449], ["N", 0.6667, 0.6667, 0.2449], ["N", 0.8333, 1.0, 0.2449], ["N", 0.6667, 0.1667, 0.2449], ["N", 0.8333, 0.5, 0.2449], ["N", 0.0, 0.8333, 0.2449], ["N", 1.0, 0.3333, 0.2449], ["H", 0.3333, 1.0, 0.2675], ["H", 0.1667, 0.1667, 0.2675], ["H", 0.3333, 0.5, 0.2675], ["H", 0.5, 0.8333, 0.2675], ["H", 0.6667, 0.6667, 0.2675], ["H", 0.6667, 0.1667, 0.2675], ["H", 0.8333, 0.5, 0.2675], ["H", 0.0, 0.8333, 0.2675], ["H", 1.0, 0.3333, 0.2675], ["O", 0.3264, 0.0198, 0.7106], ["O", 0.1324, 0.9491, 0.8449], ["Ti", 0.5182, 0.6907, 0.7861], ["Ti", 0.0802, 0.9843, 0.8812], ["O", 0.659, 0.0879, 0.9032], ["O", 0.8218, 0.6523, 0.6576], ["Ti", 0.649, 0.9775, 0.727], ["O", 0.8833, 0.2051, 0.664], ["Ti", 0.706, 0.5984, 0.81], ["O", 0.1932, 0.3215, 0.8192], ["O", 0.5274, 0.0004, 0.9602], ["Ti", 0.0092, 0.3733, 0.9361], ["O", 0.4267, 0.4624, 0.8628], ["O", 0.7922, 0.6496, 0.7647], ["O", 0.2232, 0.8347, 0.6624], ["O", 0.8007, 0.9408, 0.7103], ["O", 0.2828, 0.7926, 0.9125], ["N", 0.5086, 0.532, 0.8022], ["O", 0.4463, 0.8196, 0.8606], ["Ti", 0.8258, 0.4943, 0.7581], ["Be", 0.343, 0.7817, 0.8294], ["O", 0.9782, 0.5617, 0.8647], ["Be", 0.2498, 0.7312, 0.6807], ["O", 0.642, 0.3712, 0.9604], ["Be", 0.4575, 0.4418, 0.6904], ["O", 0.1338, 0.1093, 0.7094], ["O", 0.9561, 0.0081, 0.6632], ["Ti", 0.8334, 0.0076, 0.8047], ["O", 0.6964, 0.8788, 0.9602], ["O", 0.4056, 0.2928, 0.7009], ["O", 0.0864, 0.3796, 0.7704], ["O", 0.8398, 0.6648, 0.9597], ["Ti", 0.9009, 0.6183, 0.6889], ["Ti", 0.792, 0.5102, 0.9395], ["O", 0.6046, 0.1637, 0.8036], ["O", 0.3245, 0.3586, 0.9152], ["O", 0.4346, 0.6364, 0.9071], ["O", 0.4747, 0.2047, 0.7523], ["N", 0.0143, 0.6147, 0.7621], ["O", 0.1721, 0.5148, 0.916], ["O", 0.4763, 0.0312, 0.6622], ["O", 0.2778, 0.6199, 0.6653], ["O", 0.3361, 0.6298, 0.7591], ["O", 0.8216, 0.465, 0.7161], ["Ti", 0.4441, 0.0795, 0.7792], ["Be", 0.2417, 0.4801, 0.6859], ["N", 0.5934, 0.7579, 0.7456], ["O", 0.1912, 0.9065, 0.7601], ["Be", 0.3223, 0.9971, 0.6726], ["O", 0.3587, 0.1976, 0.9609], ["O", 0.6456, 0.5336, 0.9149], ["Be", 0.4143, 0.1881, 0.721], ["O", 0.3953, 0.53, 0.7036], ["Ti", 0.4269, 0.6901, 0.7211], ["Ti", 0.7684, 0.7821, 0.7346], ["Ti", 0.6329, 0.2279, 0.8888], ["O", 0.9743, 0.7978, 0.8842], ["Be", 0.5972, 0.1448, 0.6786], ["Ti", 0.5523, 0.0447, 0.837], ["O", 0.5465, 0.5118, 0.6626], ["Ti", 0.0273, 0.7407, 0.8491], ["O", 0.4142, 0.9269, 0.8124], ["Be", 0.3565, 0.1227, 0.8844], ["O", 0.1831, 0.728, 0.8379], ["O", 0.2315, 0.007, 0.9054], ["O", 0.2657, 0.1857, 0.8663], ["O", 0.7811, 0.3985, 0.9039], ["Be", 0.0594, 0.3398, 0.8063], ["Ti", 0.1516, 0.5483, 0.7487], ["Ti", 0.1242, 0.9488, 0.7237], ["Ti", 0.8315, 0.3207, 0.6877], ["O", 0.2814, 0.7545, 0.7158], ["O", 0.9365, 0.7337, 0.8138], ["Be", 0.8552, 0.4222, 0.8735], ["N", 0.9453, 0.4778, 0.9556], ["O", 0.1468, 0.3645, 0.9603], ["Ti", 0.4648, 0.3397, 0.9384], ["Be", 0.8103, 0.9115, 0.677], ["O", 0.1455, 0.4863, 0.7133], ["Be", 0.2779, 0.7548, 0.9465], ["O", 0.9669, 0.5127, 0.6673], ["O", 0.4648, 0.0935, 0.8645], ["O", 0.8172, 0.9912, 0.9152], ["O", 0.945, 0.2282, 0.72], ["O", 0.9824, 0.981, 0.9585], ["Ti", 0.6048, 0.5953, 0.8812], ["Be", 0.356, 0.908, 0.7277], ["Ti", 0.8464, 0.101, 0.8835], ["O", 0.981, 0.0707, 0.8677], ["Ti", 0.3437, 0.4918, 0.8297], ["O", 0.7395, 0.6606, 0.7056], ["N", 0.1822, 0.3132, 0.6698], ["Be", 0.6828, 0.6531, 0.671], ["O", 0.2282, 0.5381, 0.8581], ["O", 0.9635, 0.8881, 0.7488], ["N", 0.8935, 0.1984, 0.8058], ["O", 0.6886, 0.795, 0.6608], ["O", 0.7015, 0.9969, 0.8447], ["O", 0.3124, 0.1255, 0.8024], ["Ti", 0.3153, 0.6741, 0.8882], ["Be", 0.2615, 0.2064, 0.6832], ["Ti", 0.0173, 0.1728, 0.6879], ["O", 0.7041, 0.5752, 0.8494], ["O", 0.3304, 0.665, 0.9614], ["O", 0.5325, 0.861, 0.7005], ["O", 0.6976, 0.798, 0.8043], ["N", 0.6933, 0.3, 0.6647], ["O", 0.0082, 0.0324, 0.8047], ["Be", 0.6005, 0.8478, 0.8589], ["O", 0.8296, 0.1811, 0.9592], ["Be", 0.3282, 0.3294, 0.8819], ["O", 0.8101, 0.3157, 0.7651], ["Ti", 0.0093, 0.7769, 0.7748], ["Ti", 0.3169, 0.5057, 0.9373], ["Be", 0.845, 0.9302, 0.9446], ["Ti", 0.1855, 0.1278, 0.8239], ["Ti", 0.6817, 0.0289, 0.9417], ["O", 0.7517, 0.4561, 0.8], ["O", 0.0334, 0.7858, 0.7031], ["O", 0.0109, 0.4445, 0.82], ["O", 0.9438, 0.2698, 0.9003], ["Ti", 0.8139, 0.3233, 0.8142], ["O", 0.6767, 0.141, 0.7075], ["O", 0.2739, 0.1034, 0.6604], ["Ti", 0.9064, 0.2262, 0.7602], ["O", 0.4527, 0.4862, 0.9616], ["O", 0.4811, 0.9653, 0.7507], ["O", 0.4826, 0.2477, 0.904], ["Be", 0.0993, 0.5556, 0.8445], ["O", 0.6622, 0.7722, 0.8747], ["O", 0.2083, 0.8387, 0.9584], ["N", 0.7481, 0.275, 0.8539], ["O", 0.3811, 0.669, 0.8143], ["Be", 0.2312, 0.8943, 0.9251], ["O", 0.7824, 0.0255, 0.7643]]}, "structure_after_r2scan": {"lattice_angstrom": [[9.567, 5.524, 0.0], [-9.567, 5.524, 0.0], [0.0, 0.0, 45.036]], "sites_fractional": [["Ga", 0.9968, 0.5004, 0.6244], ["Ga", 0.1731, 0.8318, 0.6232], ["Ga", 0.9978, 0.9994, 0.6227], ["Ga", 0.1701, 0.3302, 0.6261], ["Ga", 0.3267, 0.6578, 0.6251], ["Ga", 0.327, 0.1578, 0.6217], ["Ga", 0.504, 0.4965, 0.6228], ["Ga", 0.6657, 0.8263, 0.6217], ["Ga", 0.4977, 0.9997, 0.6227], ["Ga", 0.6665, 0.3276, 0.6241], ["Ga", 0.8333, 0.6634, 0.6174], ["Ga", 0.8387, 0.169, 0.6226], ["N", 0.1636, 0.6616, 0.609], ["N", 0.3331, 0.9964, 0.6068], ["N", 0.1628, 0.1649, 0.6084], ["N", 0.3354, 0.4965, 0.6102], ["N", 0.4957, 0.8279, 0.6111], ["N", 0.4986, 0.3263, 0.6096], ["N", 0.665, 0.6619, 0.6062], ["N", 0.8303, 0.9983, 0.6083], ["N", 0.669, 0.1623, 0.6086], ["N", 0.8312, 0.4933, 0.6077], ["N", 0.0049, 0.835, 0.6094], ["N", 0.0064, 0.3381, 0.61], ["Ga", 0.166, 0.6657, 0.5658], ["Ga", 0.3333, 0.9996, 0.5647], ["Ga", 0.1661, 0.1673, 0.5655], ["Ga", 0.3332, 0.4993, 0.5663], ["Ga", 0.4987, 0.8324, 0.5664], ["Ga", 0.5002, 0.3324, 0.5659], ["Ga", 0.6654, 0.6658, 0.564], ["Ga", 0.8329, 0.0002, 0.5652], ["Ga", 0.6671, 0.166, 0.5656], ["Ga", 0.8332, 0.4976, 0.5649], ["Ga", 0.0024, 0.8352, 0.5654], ["Ga", 0.0019, 0.3348, 0.5662], ["N", 0.0, 0.5, 0.5511], ["N", 0.1667, 0.8333, 0.5511], ["N", 0.0, 0.0, 0.5511], ["N", 0.1667, 0.3333, 0.5511], ["N", 0.3333, 0.6667, 0.5511], ["N", 0.3333, 0.1667, 0.5511], ["N", 0.5, 0.5, 0.5511], ["N", 0.6667, 0.8333, 0.5511], ["N", 0.5, 0.0, 0.5511], ["N", 0.6667, 0.3333, 0.5511], ["N", 0.8333, 0.6667, 0.5511], ["N", 0.8333, 0.1667, 0.5511], ["Ga", 0.0, 0.5, 0.5077], ["Ga", 0.1667, 0.8333, 0.5077], ["Ga", 0.0, 0.0, 0.5077], ["Ga", 0.1667, 0.3333, 0.5077], ["Ga", 0.3333, 0.6667, 0.5077], ["Ga", 0.3333, 0.1667, 0.5077], ["Ga", 0.5, 0.5, 0.5077], ["Ga", 0.6667, 0.8333, 0.5077], ["Ga", 0.5, 0.0, 0.5077], ["Ga", 0.6667, 0.3333, 0.5077], ["Ga", 0.8333, 0.6667, 0.5077], ["Ga", 0.8333, 0.1667, 0.5077], ["N", 0.1667, 0.6667, 0.4934], ["N", 0.3333, 1.0, 0.4934], ["N", 0.1667, 0.1667, 0.4934], ["N", 0.3333, 0.5, 0.4934], ["N", 0.5, 0.8333, 0.4934], ["N", 0.5, 0.3333, 0.4934], ["N", 0.6667, 0.6667, 0.4934], ["N", 0.8333, 1.0, 0.4934], ["N", 0.6667, 0.1667, 0.4934], ["N", 0.8333, 0.5, 0.4934], ["N", 0.0, 0.8333, 0.4934], ["N", 1.0, 0.3333, 0.4934], ["Ga", 0.1667, 0.6667, 0.45], ["Ga", 0.3333, 1.0, 0.45], ["Ga", 0.1667, 0.1667, 0.45], ["Ga", 0.3333, 0.5, 0.45], ["Ga", 0.5, 0.8333, 0.45], ["Ga", 0.5, 0.3333, 0.45], ["Ga", 0.6667, 0.6667, 0.45], ["Ga", 0.8333, 1.0, 0.45], ["Ga", 0.6667, 0.1667, 0.45], ["Ga", 0.8333, 0.5, 0.45], ["Ga", 0.0, 0.8333, 0.45], ["Ga", 1.0, 0.3333, 0.45], ["N", 0.0, 0.5, 0.4358], ["N", 0.1667, 0.8333, 0.4358], ["N", 0.0, 0.0, 0.4358], ["N", 0.1667, 0.3333, 0.4358], ["N", 0.3333, 0.6667, 0.4358], ["N", 0.3333, 0.1667, 0.4358], ["N", 0.5, 0.5, 0.4358], ["N", 0.6667, 0.8333, 0.4358], ["N", 0.5, 0.0, 0.4358], ["N", 0.6667, 0.3333, 0.4358], ["N", 0.8333, 0.6667, 0.4358], ["N", 0.8333, 0.1667, 0.4358], ["Ga", 0.0, 0.5, 0.3923], ["Ga", 0.1667, 0.8333, 0.3923], ["Ga", 0.0, 0.0, 0.3923], ["Ga", 0.1667, 0.3333, 0.3923], ["Ga", 0.3333, 0.6667, 0.3923], ["Ga", 0.3333, 0.1667, 0.3923], ["Ga", 0.5, 0.5, 0.3923], ["Ga", 0.6667, 0.8333, 0.3923], ["Ga", 0.5, 0.0, 0.3923], ["Ga", 0.6667, 0.3333, 0.3923], ["Ga", 0.8333, 0.6667, 0.3923], ["Ga", 0.8333, 0.1667, 0.3923], ["N", 0.1667, 0.6667, 0.3781], ["N", 0.3333, 1.0, 0.3781], ["N", 0.1667, 0.1667, 0.3781], ["N", 0.3333, 0.5, 0.3781], ["N", 0.5, 0.8333, 0.3781], ["N", 0.5, 0.3333, 0.3781], ["N", 0.6667, 0.6667, 0.3781], ["N", 0.8333, 1.0, 0.3781], ["N", 0.6667, 0.1667, 0.3781], ["N", 0.8333, 0.5, 0.3781], ["N", 0.0, 0.8333, 0.3781], ["N", 1.0, 0.3333, 0.3781], ["H", 0.3333, 1.0, 0.3555], ["H", 0.1667, 0.1667, 0.3555], ["H", 0.3333, 0.5, 0.3555], ["H", 0.5, 0.8333, 0.3555], ["H", 0.6667, 0.6667, 0.3555], ["H", 0.6667, 0.1667, 0.3555], ["H", 0.8333, 0.5, 0.3555], ["H", 0.0, 0.8333, 0.3555], ["H", 1.0, 0.3333, 0.3555], ["Ga", 0.9957, 0.5019, 0.9975], ["Ga", 0.1699, 0.8366, 0.9981], ["Ga", 0.0013, 0.0012, 0.9983], ["Ga", 0.1647, 0.336, 0.001], ["Ga", 0.3333, 0.6674, 0.002], ["Ga", 0.335, 0.1701, 0.0009], ["Ga", 0.4982, 0.5024, 0.0019], ["Ga", 0.6703, 0.8398, 0.0004], ["Ga", 0.502, 0.0027, 1.0], ["Ga", 0.6652, 0.3387, 0.0013], ["Ga", 0.8378, 0.6722, 0.0003], ["Ga", 0.8357, 0.1719, 0.001], ["N", 0.1639, 0.6672, 0.0134], ["N", 0.3356, 0.0027, 0.0137], ["N", 0.1671, 0.1695, 0.0134], ["N", 0.3315, 0.5007, 0.0155], ["N", 0.5015, 0.8356, 0.0145], ["N", 0.4998, 0.3371, 0.0156], ["N", 0.6681, 0.6708, 0.0134], ["N", 0.8366, 0.0057, 0.0148], ["N", 0.6674, 0.172, 0.0139], ["N", 0.833, 0.503, 0.0147], ["N", 0.0055, 0.8368, 0.0139], ["N", 0.9998, 0.3384, 0.0144], ["Ga", 0.1651, 0.6664, 0.057], ["Ga", 0.3333, 0.9997, 0.0573], ["Ga", 0.1661, 0.1666, 0.0572], ["Ga", 0.3328, 0.4998, 0.0583], ["Ga", 0.5006, 0.8338, 0.0577], ["Ga", 0.5001, 0.3336, 0.0583], ["Ga", 0.6674, 0.6675, 0.0574], ["Ga", 0.8344, 0.001, 0.0576], ["Ga", 0.6668, 0.1674, 0.0575], ["Ga", 0.834, 0.5005, 0.0576], ["Ga", 0.0014, 0.8341, 0.0571], ["Ga", 0.9998, 0.3346, 0.0576], ["N", 0.0, 0.5, 0.0719], ["N", 0.1667, 0.8333, 0.0719], ["N", 0.0, 0.0, 0.0719], ["N", 0.1667, 0.3333, 0.0719], ["N", 0.3333, 0.6667, 0.0719], ["N", 0.3333, 0.1667, 0.0719], ["N", 0.5, 0.5, 0.0719], ["N", 0.6667, 0.8333, 0.0719], ["N", 0.5, 0.0, 0.0719], ["N", 0.6667, 0.3333, 0.0719], ["N", 0.8333, 0.6667, 0.0719], ["N", 0.8333, 0.1667, 0.0719], ["Ga", 0.0, 0.5, 0.1153], ["Ga", 0.1667, 0.8333, 0.1153], ["Ga", 0.0, 0.0, 0.1153], ["Ga", 0.1667, 0.3333, 0.1153], ["Ga", 0.3333, 0.6667, 0.1153], ["Ga", 0.3333, 0.1667, 0.1153], ["Ga", 0.5, 0.5, 0.1153], ["Ga", 0.6667, 0.8333, 0.1153], ["Ga", 0.5, 0.0, 0.1153], ["Ga", 0.6667, 0.3333, 0.1153], ["Ga", 0.8333, 0.6667, 0.1153], ["Ga", 0.8333, 0.1667, 0.1153], ["N", 0.1667, 0.6667, 0.1296], ["N", 0.3333, 1.0, 0.1296], ["N", 0.1667, 0.1667, 0.1296], ["N", 0.3333, 0.5, 0.1296], ["N", 0.5, 0.8333, 0.1296], ["N", 0.5, 0.3333, 0.1296], ["N", 0.6667, 0.6667, 0.1296], ["N", 0.8333, 1.0, 0.1296], ["N", 0.6667, 0.1667, 0.1296], ["N", 0.8333, 0.5, 0.1296], ["N", 0.0, 0.8333, 0.1296], ["N", 1.0, 0.3333, 0.1296], ["Ga", 0.1667, 0.6667, 0.173], ["Ga", 0.3333, 1.0, 0.173], ["Ga", 0.1667, 0.1667, 0.173], ["Ga", 0.3333, 0.5, 0.173], ["Ga", 0.5, 0.8333, 0.173], ["Ga", 0.5, 0.3333, 0.173], ["Ga", 0.6667, 0.6667, 0.173], ["Ga", 0.8333, 1.0, 0.173], ["Ga", 0.6667, 0.1667, 0.173], ["Ga", 0.8333, 0.5, 0.173], ["Ga", 0.0, 0.8333, 0.173], ["Ga", 1.0, 0.3333, 0.173], ["N", 0.0, 0.5, 0.1872], ["N", 0.1667, 0.8333, 0.1872], ["N", 0.0, 0.0, 0.1872], ["N", 0.1667, 0.3333, 0.1872], ["N", 0.3333, 0.6667, 0.1872], ["N", 0.3333, 0.1667, 0.1872], ["N", 0.5, 0.5, 0.1872], ["N", 0.6667, 0.8333, 0.1872], ["N", 0.5, 0.0, 0.1872], ["N", 0.6667, 0.3333, 0.1872], ["N", 0.8333, 0.6667, 0.1872], ["N", 0.8333, 0.1667, 0.1872], ["Ga", 0.0, 0.5, 0.2307], ["Ga", 0.1667, 0.8333, 0.2307], ["Ga", 0.0, 0.0, 0.2307], ["Ga", 0.1667, 0.3333, 0.2307], ["Ga", 0.3333, 0.6667, 0.2307], ["Ga", 0.3333, 0.1667, 0.2307], ["Ga", 0.5, 0.5, 0.2307], ["Ga", 0.6667, 0.8333, 0.2307], ["Ga", 0.5, 0.0, 0.2307], ["Ga", 0.6667, 0.3333, 0.2307], ["Ga", 0.8333, 0.6667, 0.2307], ["Ga", 0.8333, 0.1667, 0.2307], ["N", 0.1667, 0.6667, 0.2449], ["N", 0.3333, 1.0, 0.2449], ["N", 0.1667, 0.1667, 0.2449], ["N", 0.3333, 0.5, 0.2449], ["N", 0.5, 0.8333, 0.2449], ["N", 0.5, 0.3333, 0.2449], ["N", 0.6667, 0.6667, 0.2449], ["N", 0.8333, 1.0, 0.2449], ["N", 0.6667, 0.1667, 0.2449], ["N", 0.8333, 0.5, 0.2449], ["N", 0.0, 0.8333, 0.2449], ["N", 1.0, 0.3333, 0.2449], ["H", 0.3333, 1.0, 0.2675], ["H", 0.1667, 0.1667, 0.2675], ["H", 0.3333, 0.5, 0.2675], ["H", 0.5, 0.8333, 0.2675], ["H", 0.6667, 0.6667, 0.2675], ["H", 0.6667, 0.1667, 0.2675], ["H", 0.8333, 0.5, 0.2675], ["H", 0.0, 0.8333, 0.2675], ["H", 1.0, 0.3333, 0.2675], ["O", 0.3264, 0.0224, 0.7106], ["O", 0.1469, 0.948, 0.8448], ["Ti", 0.5269, 0.6885, 0.7861], ["Ti", 0.0953, 0.9815, 0.8813], ["O", 0.6717, 0.0868, 0.9023], ["O", 0.8192, 0.6505, 0.6579], ["Ti", 0.6445, 0.9758, 0.7276], ["O", 0.8844, 0.2068, 0.6636], ["Ti", 0.7169, 0.6022, 0.8091], ["O", 0.2051, 0.3204, 0.819], ["O", 0.5382, 0.0038, 0.9598], ["Ti", 0.0152, 0.3687, 0.936], ["O", 0.4413, 0.4625, 0.8624], ["O", 0.8044, 0.6504, 0.7643], ["O", 0.225, 0.8366, 0.6627], ["O", 0.8054, 0.9402, 0.7105], ["O", 0.2839, 0.7844, 0.9124], ["N", 0.5195, 0.5299, 0.8013], ["O", 0.4539, 0.8143, 0.8615], ["Ti", 0.8315, 0.4923, 0.758], ["Be", 0.3596, 0.7847, 0.8299], ["O", 0.9917, 0.5589, 0.8632], ["Be", 0.2527, 0.7343, 0.6812], ["O", 0.6502, 0.3707, 0.9601], ["Be", 0.4581, 0.4434, 0.6908], ["O", 0.1353, 0.1118, 0.7084], ["O", 0.9576, 0.0104, 0.6629], ["Ti", 0.8443, 0.0071, 0.8052], ["O", 0.7033, 0.8775, 0.9599], ["O", 0.4065, 0.2949, 0.7016], ["O", 0.0961, 0.3681, 0.7697], ["O", 0.8475, 0.664, 0.9597], ["Ti", 0.8992, 0.6164, 0.6889], ["Ti", 0.8019, 0.5106, 0.9393], ["O", 0.618, 0.1698, 0.803], ["O", 0.3358, 0.3572, 0.9146], ["O", 0.4408, 0.6336, 0.9075], ["O", 0.483, 0.2068, 0.7519], ["N", 0.0214, 0.6105, 0.7614], ["O", 0.1777, 0.507, 0.9153], ["O", 0.4785, 0.032, 0.6624], ["O", 0.2785, 0.622, 0.6654], ["O", 0.3392, 0.6261, 0.7593], ["O", 0.8231, 0.4635, 0.7159], ["Ti", 0.4566, 0.0842, 0.7793], ["Be", 0.2435, 0.4826, 0.6858], ["N", 0.5968, 0.7598, 0.7455], ["O", 0.205, 0.8969, 0.7566], ["Be", 0.3249, 0.9986, 0.6731], ["O", 0.3656, 0.193, 0.9605], ["O", 0.6599, 0.534, 0.9142], ["Be", 0.4157, 0.1885, 0.7213], ["O", 0.3964, 0.5327, 0.7035], ["Ti", 0.427, 0.6915, 0.7212], ["Ti", 0.7738, 0.7864, 0.735], ["Ti", 0.6468, 0.2295, 0.8885], ["O", 0.99, 0.7954, 0.884], ["Be", 0.5973, 0.1449, 0.6792], ["Ti", 0.5709, 0.0524, 0.836], ["O", 0.5458, 0.5132, 0.6628], ["Ti", 0.0427, 0.7407, 0.8484], ["O", 0.4329, 0.9294, 0.8123], ["Be", 0.3717, 0.1238, 0.884], ["O", 0.1977, 0.7284, 0.8367], ["O", 0.2489, 0.0079, 0.905], ["O", 0.2817, 0.1862, 0.8657], ["O", 0.7963, 0.398, 0.9038], ["Be", 0.0711, 0.3363, 0.8057], ["Ti", 0.1536, 0.5389, 0.7493], ["Ti", 0.1248, 0.9507, 0.7224], ["Ti", 0.8297, 0.3201, 0.6875], ["O", 0.2849, 0.7558, 0.716], ["O", 0.9538, 0.7347, 0.813], ["Be", 0.8703, 0.4219, 0.8735], ["N", 0.9553, 0.4775, 0.9553], ["O", 0.152, 0.3588, 0.9598], ["Ti", 0.4734, 0.3362, 0.9386], ["Be", 0.8133, 0.9124, 0.6772], ["O", 0.1451, 0.4846, 0.713], ["Be", 0.2711, 0.7418, 0.9461], ["O", 0.9668, 0.5139, 0.667], ["O", 0.4802, 0.0962, 0.864], ["O", 0.8289, 0.9891, 0.9152], ["O", 0.9461, 0.2258, 0.7197], ["O", 0.9905, 0.9817, 0.9589], ["Ti", 0.6209, 0.5957, 0.8804], ["Be", 0.3328, 0.9001, 0.7326], ["Ti", 0.8602, 0.0974, 0.8834], ["O", 0.9956, 0.0673, 0.8677], ["Ti", 0.3537, 0.4906, 0.83], ["O", 0.7379, 0.6611, 0.7062], ["N", 0.1856, 0.3162, 0.6693], ["Be", 0.6823, 0.654, 0.6715], ["O", 0.2383, 0.5351, 0.8572], ["O", 0.9758, 0.8923, 0.7498], ["N", 0.9032, 0.1965, 0.8064], ["O", 0.6916, 0.7969, 0.6609], ["O", 0.7116, 0.9933, 0.8444], ["O", 0.3193, 0.1196, 0.8015], ["Ti", 0.3213, 0.6691, 0.8882], ["Be", 0.2643, 0.2076, 0.6834], ["Ti", 0.0199, 0.176, 0.6872], ["O", 0.7193, 0.5785, 0.8487], ["O", 0.3302, 0.6581, 0.961], ["O", 0.5371, 0.8624, 0.7003], ["O", 0.7113, 0.7913, 0.803], ["N", 0.6929, 0.301, 0.6646], ["O", 0.0198, 0.0319, 0.8052], ["Be", 0.6085, 0.8477, 0.8598], ["O", 0.8377, 0.1802, 0.9588], ["Be", 0.3441, 0.3292, 0.8815], ["O", 0.8216, 0.315, 0.7649], ["Ti", 0.0209, 0.7742, 0.7738], ["Ti", 0.3236, 0.5007, 0.9369], ["Be", 0.8531, 0.9289, 0.9449], ["Ti", 0.1959, 0.1259, 0.824], ["Ti", 0.6899, 0.0275, 0.9412], ["O", 0.7656, 0.4584, 0.7997], ["O", 0.0313, 0.7879, 0.7021], ["O", 0.0289, 0.4476, 0.8178], ["O", 0.9539, 0.267, 0.8994], ["Ti", 0.8305, 0.3296, 0.8137], ["O", 0.6787, 0.1421, 0.7075], ["O", 0.2782, 0.1064, 0.6604], ["Ti", 0.9134, 0.2207, 0.76], ["O", 0.4593, 0.4823, 0.9613], ["O", 0.482, 0.9637, 0.7506], ["O", 0.4963, 0.25, 0.9035], ["Be", 0.1125, 0.556, 0.8429], ["O", 0.6713, 0.7716, 0.8748], ["O", 0.212, 0.8347, 0.958], ["N", 0.7598, 0.2786, 0.8532], ["O", 0.3963, 0.6706, 0.8147], ["Be", 0.2423, 0.8933, 0.9251], ["O", 0.7906, 0.0221, 0.7649]]}, "definitions": "The barrier for holes is the channel's valence edge less the insulator's, and that for electrons is the insulator's conduction edge less the channel's. By our own rule, the glass's valence edge passes over one filled level for every 20 anions, which in oxides usually puts it 0.2 to 0.7 eV under the highest, and with nitrogen can put it further. Its conduction edge passes over up to as many empty levels that are spread over fewer than ten atoms.", "run_times": ["r²SCAN and HSE06 on the channel's crystal (4 atoms): 11 s on 16 vCPUs (Intel Xeon).", "melt, quench and vibrations of the glass with PET-MAD, 6 runs (114 atoms): 1,135 to 1,305 s each on 4 vCPUs (Intel Xeon).", "r²SCAN relaxation of the glass in the DFT code, 6 runs (114 atoms): 187 to 464 s each on 16 vCPUs (AMD EPYC).", "levels of the glass in the DFT code, once with HSE06 and twice with dielectric-dependent PBE0, 6 runs (114 atoms): 283 to 493 s each on 16 vCPUs (AMD EPYC, Intel Xeon).", "melt and quench of the insulator on the channel with PET-MAD, 10 runs (303 atoms): 964 to 3,722 s each on 16 vCPUs (AMD EPYC, Intel Xeon).", "r²SCAN relaxation of the stack in the DFT code, 10 runs (393 atoms): 334 to 691 s each on 16 vCPUs (AMD EPYC, Intel Xeon)."]}